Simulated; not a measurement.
{"fragment": "N2", "formula": "N2", "covered_by": "hfac*, 2 in the cell, or 1.3 a nm²", "abbreviations": {"hfac": "hexafluoroacetylacetonate, C5HO2F6"}, "face": "Rh(111)", "about": "Part of a network of reactions for the thermal atomic layer deposition of Rh on itself. The slab was cut from the crystal at rev-vdW-DF2's lattice (a = 3.811 Å), and is 6.6 Å thick, with its lowest 50% of atoms held. In rev-vdW-DF2's tests of this slab with Cl, CO and an adatom, a finer k-mesh than the energies' moved an energy of adsorption by up to 0.01 eV (0.6%), a wider cell (where the site was the same) by 0.04 eV (2.1%), and more held layers by 0.06 eV (3.0%), where the percentages are of those energies' mean size. The clean slab has no moment in rev-vdW-DF2, but r²SCAN+rVV10 has a magnetic state that is 3 meV an atom lower, which isn't used.", "method": "Plane-wave PAW DFT in our DFT code. rev-vdW-DF2 made the structures and vibrations, from starts that learned potentials proposed, and r²SCAN+rVV10, optB88-vdW and RPBE are single points on those structures. optB88-vdW is close kin to rev-vdW-DF2, so their agreement shows little. RPBE has no dispersion, so it binds large fragments too weakly, to the slab and to each other. A star marks what is adsorbed. Energies are electronic, with no zero-point energy unless they say so. PET-MAD ran with D3 dispersion. The slab is Rh100, with its lowest 50 atoms held, in a cell of 1.57 nm² by 25 Å, with a dipole correction. Its k-mesh is 2×2 shifted for structures and 3×3 for energies, which are extrapolated from a Gaussian smearing of 0.2 eV. Each energy had a search for lower electronic states. rev-vdW-DF2's also tested for a magnet, and the other methods have spin only where it found one. In a bond or a structure the slab's atoms are marked (s) and the layer's (l), and z is from the slab's highest atom under the layer alone. Atoms count as bonded within 1.22 times the sum of their covalent radii plus 0.1 Å, and hollows of different stacking aren't told apart. Wavenumbers are with the slab held still, so by the reduced mass the stretch of a bond to one of its atoms is too low, by up to about half where that atom is much the lighter. The layer is held still too, so the stretch of a heavy atom's bond to one of its light atoms can be several times too low. The layer's copies are spectators, and whatever the equation names is added to them. Every structure has that same count, which stay whole on the slab but are arranged anew, and its energy is taken against the layer alone, as its own search arranged it, which needn't be the lowest way. What is added can squeeze the spectators into the rest of a small cell, which can cost more than on a wide face at this coverage. Only a metal atom that is added, bare or in a complex, may bond to spectators, and not if one of its ligands is their like. Any other bond to one counts as another species, and so as another step. Whether such a layer would form, or last at a process's temperature, isn't tested here.", "the_layer_alone_in_rev-vdW-DF2": {"copies_by_their_bonds": {"C to 1 Rh (×3); O to 1 Rh; O to 2 Rh": 2}}, "known_errors": ["Against 9 binding energies of H, O and small molecules on Ru, Rh and Ir, derived from measurements, the mean absolute error was 0.33 eV (29% of the mean size) in rev-vdW-DF2, 0.49 (43%) in r²SCAN+rVV10, 0.33 (29%) in optB88-vdW and 0.29 (25%) in RPBE. In rev-vdW-DF2, all of them were too strong. RPBE's error is mostly that of NH₃ and two alkanes, which it binds too weakly or not at all. In rev-vdW-DF2, 7 differences between them of over 0.2 eV (0.61 on average) were 25% off, and 100% had the right sign. So rev-vdW-DF2 missed our pass mark (0.2 eV and 25%, with differences under 50% off and 85% right in sign). Trends between faces are barely tested. No measured case had a halogen, a precursor or a large ligand, or was on Mo or a compound.", "That check is of clean faces. Among spectators only two values were checked, water's binding among O on Ru and CO's barrier to burning among O on Rh (with 0.44 of a layer, against the measured 0.5), and the mean absolute error was 0.18 eV (20% of the mean size) in rev-vdW-DF2, 0.33 (37%) in r²SCAN+rVV10, 0.18 (21%) in optB88-vdW and 0.27 (30%) in RPBE. These are too few for a pass.", "A lower arrangement may exist. A fragment that is no step's reactant has seldom had such a start.", "Of 161 random states and tops on covered faces, a search twice as long from another seed found one lower by over 0.1 eV for 29 (18%), by 1.12 eV at most, and only a higher one for 25. It found one for 1 of the 2 that had none.", "In 14 random cases with no spin in the narrower cells, VASP's r²SCAN+rVV10 gave the saddles' heights over their two ends within 0.008 eV of this program's on average (1.0% of their mean size), and 0.04 eV at worst."], "search": "The learned potential PET-MAD relaxed 73 starts, and then 32 changes to the lowest. Another learned potential relaxed the lowest again. DFT relaxed 4 of the proposed structures.", "reaction": "N2(g) → N2*", "its_energy_eV": {"covered": {"rev-vdW-DF2": -0.7, "r²SCAN+rVV10": -0.83, "optB88-vdW": -0.72, "RPBE": -0.14, "range": "0.69 eV, 115% of their mean size (0.13 eV without RPBE)", "signs": "agree"}, "clean": {"rev-vdW-DF2": -0.64, "r²SCAN+rVV10": -0.76, "optB88-vdW": -0.63, "RPBE": -0.21}}, "rise_from_the_clean_face_eV": {"rev-vdW-DF2": -0.06, "r²SCAN+rVV10": -0.07, "optB88-vdW": -0.09, "RPBE": 0.06, "range": "0.15 eV, of values near zero (0.03 eV without RPBE)", "signs": "differ, but only by RPBE's"}, "in_rev-vdW-DF2": {"bonded": "N to 1 Rh", "bonded_on_the_clean_face": "N to 1 Rh", "bonds_to_the_slab_Å": {"N2–Rh(s)": [1.94]}, "own_bonds_Å": {"N1–N2": 1.11}, "bader_charge_e": -0.12, "bader_charges_e": {"N1": 0.09, "N2": -0.22}, "work_function_eV": {"the_layer_alone": 5.93, "with_it": 5.92}, "wavenumbers_cm-1": "70 94 323 325 335 2183", "to_the_nearest_spectators_Å": ["N2–O(l) 2.97", "N1–F(l) 3.19"], "structure_Å": "N1 0.00 0.00 2.97; N2 -0.03 0.07 1.86; Rh(s) -0.04 0.18 -0.08; O(l) 1.02 2.85 1.80; F(l) 2.35 -2.16 2.93"}, "notes": ["Some of the clean face's values are from a cell of another width."], "run_times": ["a search for a fragment's layers with the learned potential PET-MAD (184 atoms): 4,902 s on 16 vCPUs (AMD EPYC).", "anneals by molecular dynamics, and relaxations with a learned potential, and not DFT (128 atoms): 99 s on one shared H100.", "relaxations with a learned potential, and not DFT, 2 runs (128 to 130 atoms): 2 s each on one shared H100.", "rev-vdW-DF2 relaxation of a slab in our DFT code, 9 runs (128 to 130 atoms): 137 to 428 s each on 16 vCPUs (AMD EPYC, Intel Xeon).", "rev-vdW-DF2 single point on a slab in our DFT code, with a search for lower electronic states, 4 runs (128 to 130 atoms): 104 to 2,424 s each on 16 vCPUs (AMD EPYC, Intel Xeon).", "a search for a fragment's poses with the learned potential PET-MAD (102 atoms): 152 s on 16 vCPUs (AMD EPYC).", "a search for a fragment's poses among spectators with the learned potential PET-MAD (130 atoms): 373 s on 16 vCPUs (AMD EPYC).", "r²SCAN+rVV10 single point on a slab in our DFT code, with a search for lower electronic states, 2 runs (128 to 130 atoms): 408 to 762 s each on 16 vCPUs (AMD EPYC, Intel Xeon).", "optB88-vdW single point on a slab in our DFT code, with a search for lower electronic states, 2 runs (128 to 130 atoms): 133 to 548 s each on 16 vCPUs (AMD EPYC, Intel Xeon).", "RPBE single point on a slab in our DFT code, with a search for lower electronic states, 2 runs (128 to 130 atoms): 91 to 154 s each on 16 vCPUs (AMD EPYC, Intel Xeon).", "rev-vdW-DF2 force constants of an adsorbate by finite differences in our DFT code (130 atoms): 578 s on 16 vCPUs (AMD EPYC)."]}